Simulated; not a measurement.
{"formula": "Mn3Cr4CmO12", "space_group": "Im-3", "property": "lattice thermal conductivity", "of": {"temperature_K": 600}, "method": {"name": "the phonons' Boltzmann equation with three-phonon, four-phonon and isotope scattering but none by spins, and wave-like tunnelling between branches, on forces from r²SCAN+U", "program": "The DFT code, phono3py 4.13 and FourPhonon 1.3, with our own scripts for the force constants and the isotopes' scattering", "known_error": "In our test of r²SCAN near 300 K on 7 crystals with such strongly damped phonons, it was typically a factor of 1.4 from the measured value, and mostly too low. None of those was a metal or a magnet, or held hydrogen. Our tests used an earlier version of our scripts."}, "notes": ["The crystal is taken as perfectly ordered, and any mixing of its elements on one kind of site, as in a solid solution, would usually lower the conductivity, and greatly if their masses differ widely.", "The conductivity is a mean over directions, for the perfect lattice as it is at 0 K, whether or not that survives to this temperature.", "The force constants were fitted to the forces in 50 randomly displaced supercells, with Born charges found by perturbation theory with PBEsol+U, on the crystal as relaxed in that, with a U of 4 eV on Cm, 2.8 eV on Cr and 3.9 eV on Mn.", "The forces are those of the ferrimagnetic state that was calculated, at 0 K. Heat that the spins carry is left out, and so is their scattering of phonons. That scattering would lower the lattice's part, above all where the spins are disordered. In our test at 300 K, MnF₂, MnO and MnTe, and NiO and Fe₂O₃ with a U, came out at 0.7 to 1.4 times their measured conductivities, but Cr₂O₃ at 3.4 times.", "The strongest bonds set the cubic forces' share, which says little of a loosely held atom.", "The carriers' medians are weighted by the heat that each mode carries, and that of the free path needn't be the product of the other two. These medians follow whichever modes still carry the heat, so more scattering can raise them.", "Branches are counted from the lowest at each wavevector.", "The phonons' mesh has 343 wavevectors, and a listed mode's share of the heat is that of all its equivalent wavevectors together. The modes nearest Γ also stand for the longer waves that the mesh misses, so their shares, and those of the lowest frequencies, depend on the mesh.", "Tunnelling between branches is in the conductivity, and is left out of the shares of the heat and of the medians.", "The heat capacity and the diffusivity too are the vibrations' alone.", "Cm is taken as one isotope, and the defects that radioactive decay leaves in a real crystal, which lower its conductivity, are left out.", "Wavevectors q are in the reciprocal axes of the conventional cell.", "The vibrations are calculated without spin–orbit coupling, which can shift them with such heavy atoms.", "We haven't tested the vibrations of any compound of Np, Pu, Am or Cm against measurement.", "The remaining notes are on the crystal's structure and ground state.", "Nearly all the compounds of Cm from which the hull is built are copies of like elements' compounds, so a missing competing phase is likelier than usual.", "In our tests on oxides, the gap in r²SCAN with a U missed measured ones by 0.5 eV on average, and was about as often too wide as too narrow.", "r²SCAN+U can choose the wrong magnetic order, or give one to a crystal that really has none."], "caution": "Some of these results are doubtful; see the notes after them.", "values": {"conductivity_W_per_m_K": null, "isotopically_pure_conductivity_W_per_m_K": null, "conductivity_in_100_nm_grains_W_per_m_K": 2.4, "frequency_below_which_heat_is_carried_in_100_nm_grains_cm-1": {"50%": 111, "90%": 379}, "percent_of_heat_by_the_lowest_three_branches_in_100_nm_grains": 49, "lattice_thermal_diffusivity_mm2_per_s": null, "isochoric_heat_capacity_MJ_per_m3_K": 3.76, "heat_carriers": null, "frequency_below_which_heat_is_carried_cm-1": {"50%": 61, "90%": 336}, "percent_of_heat_by_frequency_cm-1": {"0 to 50": 45, "50 to 100": 20, "100 to 150": 8, "150 to 200": 5, "200 to 250": 4, "250 to 300": 4, "300 to 350": 4, "350 to 400": 5, "over 400": 5}, "percent_of_heat_by_branch": {"1": 37, "2": 15, "3": 13, "4": 1, "5": 1, "6": 1, "7 to 60": 33}, "modes_that_carry_the_most_heat": [{"branch": 1, "at": "q = (1/7, 1/7, 0)", "equivalent_wavevectors": 12, "frequency_cm-1": 35, "speed_km_per_s": 3.7, "lifetime_ps": 41, "percent_of_heat": 29.9}, {"branch": 3, "at": "q = (1/7, 1/7, 0)", "equivalent_wavevectors": 12, "frequency_cm-1": 63, "speed_km_per_s": 5.4, "lifetime_ps": 7.6, "percent_of_heat": 12.3}, {"branch": 2, "at": "q = (1/7, 1/7, 0)", "equivalent_wavevectors": 12, "frequency_cm-1": 38, "speed_km_per_s": 3.6, "lifetime_ps": 11, "percent_of_heat": 8.0}, {"branch": 1, "at": "q = (2/7, 0, 0)", "equivalent_wavevectors": 6, "frequency_cm-1": 48, "speed_km_per_s": 3.3, "lifetime_ps": 18, "percent_of_heat": 4.4}, {"branch": 2, "at": "q = (2/7, 0, 0)", "equivalent_wavevectors": 6, "frequency_cm-1": 48, "speed_km_per_s": 3.2, "lifetime_ps": 12, "percent_of_heat": 2.8}, {"branch": 2, "at": "q = (2/7, 1/7, 1/7)", "equivalent_wavevectors": 24, "frequency_cm-1": 58, "speed_km_per_s": 2.6, "lifetime_ps": 3.9, "percent_of_heat": 2.2}, {"branch": 1, "at": "q = (2/7, 1/7, 1/7)", "equivalent_wavevectors": 24, "frequency_cm-1": 57, "speed_km_per_s": 2.3, "lifetime_ps": 3.4, "percent_of_heat": 1.5}, {"branch": 9, "at": "q = (2/7, 1/7, 1/7)", "equivalent_wavevectors": 24, "frequency_cm-1": 144, "speed_km_per_s": 3.6, "lifetime_ps": 0.8, "percent_of_heat": 0.7}], "heat_capacity_weighted_anharmonic_linewidth_percent_of_frequency": 4.3, "cubic_forces_at_classical_thermal_displacements_percent_of_harmonic": 20, "four_phonon_percent_of_heat_carrying_phonons_scattering": null, "tunnelling_percent_of_conductivity": null}, "structure": {"cell": {"a": 7.4}, "sites": [["Mn", "6b", 0, 0.5, 0.5], ["Cr", "8c", 0.25, 0.25, 0.25], ["Cm", "2a", 0, 0, 0], ["O", "24g", 0, 0.1754, 0.3073]], "relaxed_in": "r²SCAN+U (U = 1.7 eV on Mn and 1 eV on Cr)", "starting_structure": "a guess, made by putting other elements into another crystal's structure, with its cell estimated from like compounds, by learned potentials and a fit to DFT's volumes"}, "ground_state": {"method": "r²SCAN+U", "program": "dft", "energy_above_hull_meV_per_atom": 2, "magnetic_order": "ferrimagnetic"}, "notes_on_the_results": {"notes": ["The isotopes' scattering is by Tamura's formula, with each atom's density of modes from our own sum over 16,666 wavevectors, in place of phono3py's widths. The Boltzmann equation's time includes two further solutions that were made as checks.", "The bulk crystal's conductivity isn't settled, since in the relaxation-time approximation it changes by 32% between a coarser mesh of phonons and this one. That goes for the figures that rest on it too, and the value in grains and the shares of the heat are only rough.", "The conductivity would be 13% higher without four-phonon scattering, and unchanged in the relaxation-time approximation.", "Our own correction for the longest sound waves, which phono3py's mesh samples poorly, gives 16% of the conductivity.", "The grains' walls are taken to scatter every phonon. The conductivity in grains includes 0.77 W/(m K) of tunnelling, which was calculated again with the walls' scattering added to the modes' widths.", "Tunnelling isn't calculated again for the mean values without four-phonon scattering and with one isotope of each element, but is held at 0.77 W/(m K).", "By the fitted force constants, the lowest optical mode at Γ is 85 cm⁻¹, with 64% of its kinetic energy on Cm, 16% on Mn and 11% on Cr; and the lowest mode of the waves that double the cell, at N, is 68 cm⁻¹, moving the atoms mostly across the wavevector, with 91% of its kinetic energy on Cm. A mode can be low because its atoms are heavy, so these shares needn't show which atom is held most loosely.", "At 600 K its phonons are strongly damped. Heat then also shifts their frequencies, which is left out, and can change the value by a third or more.", "A separate calculation of its harmonic spectrum, by frozen waves, found no imaginary mode at its own wavevectors."]}, "run_times": {"this_property": ["Drawing of randomly displaced supercells: 2 s on 4 vCPUs (AMD EPYC).", "r²SCAN+U single point, 54 runs (spin-polarised): from 86 s (60 atoms, 12 k-points) to 26 min (100 atoms, 9 k-points) on 16 vCPUs, summing to 7.3 h.", "PBEsol+U single point, 5 runs (20 atoms, spin-polarised): from 10 s (3×3×3 k-mesh, light settings) to 63 s (6×6×6 k-mesh) on 4 vCPUs (Intel Xeon), summing to 2.1 min.", "PBEsol+U search for the lowest filling of the orbitals, 2 runs (20 atoms, 3×3×3 k-mesh, spin-polarised, light settings): 11 to 28 s each on 4 vCPUs (Intel Xeon).", "PBEsol+U relaxation (20 atoms, 4×4×4 k-mesh, spin-polarised, 6 steps): 1.9 min on 4 vCPUs (Intel Xeon).", "PBEsol+U single point with band energies, 2 runs (20 atoms, 6×6×6 k-mesh, spin-polarised): 61 s (bands at 2 k-points) and 78 s (bands at 24 k-points) on 4 vCPUs (Intel Xeon).", "PBEsol+U DFPT permittivity and Born charges with their ground state (20 atoms, 5×5×5 k-mesh, spin-polarised): 2.9 min on 16 vCPUs (Intel Xeon).", "phono3py and FourPhonon, phonon Boltzmann transport with three-phonon scattering and randomly sampled four-phonon processes, after a fit of force constants to given forces (20 atoms, 343 three-phonon q-points): 2.4 min on 16 vCPUs (AMD EPYC).", "Together these used 119 vCPU-hours."]}}